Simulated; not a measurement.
{"formula": "Cs2RbAg2Br7", "space_group": "I4/mmm", "property": "orbital make-up of the electronic states", "method": {"name": "r²SCAN+rVV10, with Löwdin's projections of the states", "program": "our DFT code", "known_error": "In our tests on 61 crystals, our DFT code and VASP agreed within 0.05 eV on a centre and 1 point on a share nine times in ten, but another choice of orbitals often changes a share by 10 to 60% of itself, and typically moves a centre by 0.1 eV, or by 0.3 for an early metal's d and 0.7 for a metal's p."}, "notes": ["Our DFT code projects the states on free atoms' orbitals, made orthogonal by Löwdin's method, and our own script averages over energy, so counts and shares are approximate.", "A shell's centre is the mean energy of the middle 80% of its filled states, over all its element's atoms, and its marks are the means around their 10% and 90% points. Its count includes its share of the bonds, so a formally empty shell has one too.", "Energies are from the Fermi level, and states are counted down to −12 eV, or −17 for Cs 5p, Rb 4p and Br 4p. A shell may have gaps between its marks, so its centre is a mean and needn't be a level. Weight in a distant band can pull a mark far out, and the centre too.", "Densities of states are of both spins, and are converged to about 5%, except beside narrow peaks and in dips. Those at the Fermi level are averaged over about 0.1 eV, so beside a steep edge they take in its tail.", "The empty d shells of Cs and Rb aren't projected on, though those of Ca, Sr and Ba are. So the other atoms' figures take in part of that weight, and can read up to about a fifth higher than they would beside one of those three.", "The rest of the states lies in shells that aren't named, such as most elements' outer s, or in no orbital, as between the atoms. Most metals' empty p shells aren't projected on, so their neighbours' counts and shares take in part of that weight.", "These states are calculated without spin–orbit coupling, which would split Br 4p, Cs 5p and Rb 4p."], "caution": "The crystal's structure or ground state is in some doubt; see the notes after the results.", "structure": {"cell": {"a": 5.371, "c": 27.826}, "sites": [["Cs", "4e", 0, 0, 0.1794], ["Rb", "2a", 0, 0, 0], ["Ag", "4e", 0, 0, 0.4047], ["Br", "2b", 0, 0, 0.5], ["Br", "4e", 0, 0, 0.3081], ["Br", "8g", 0, 0.5, 0.0892]], "relaxed_in": "r²SCAN+rVV10", "starting_structure": "a calculated one from the Alexandria database"}, "values": {"filled_shells": {"Cs 5p": {"electrons_per_atom": 6.0, "centre_eV": -7.23, "lower_mark_eV": -7.3, "upper_mark_eV": -7.1}, "Rb 4p": {"electrons_per_atom": 6.0, "centre_eV": -9.81, "lower_mark_eV": -9.9, "upper_mark_eV": -9.8}, "Ag 4d": {"electrons_per_atom": 9.6, "centre_eV": -3.75, "lower_mark_eV": -4.8, "upper_mark_eV": -1.7}, "Br 4p": {"electrons_per_atom": 5.6, "centre_eV": -1.91, "lower_mark_eV": -4.3, "upper_mark_eV": -0.9}}, "states_at_the_fermi_level_per_eV_per_atom": 0.18, "mean_states_per_eV_per_atom_in_ranges_from_the_fermi_level": {"−1.5 to 0 eV": 0.99, "−0.3 to 0 eV": 0.19, "0 to 0.3 eV": 0.2, "0 to 1.5 eV": 0.11}, "shares_at_the_fermi_level_percent": {"Br 4p": 70, "Ag 4d": 27, "the rest": 3}, "states_at_the_fermi_level_per_eV_per_atom_of_its_element": {"Ag 4d": 0.29, "Br 4p": 0.22}}, "ground_state": {"method": "r²SCAN+rVV10", "program": "our DFT code", "energy_above_hull_meV_per_atom": 13, "magnetic_order": "none"}, "notes_on_the_results": {"notes": ["Within 1.5 eV of the Fermi level the density of states, per eV and atom and averaged over about 0.1 eV, is highest (2.37) at −1.25 eV. It stays above half of that from −2.03 to −0.98 eV, which reaches beyond those 1.5 eV. Within 1.5 eV of the Fermi level it is lowest (0.000) at the upper end of that range.", "The remaining notes are on the crystal's structure and ground state.", "By the formula's charges, there are holes on its Ag or its anions, which r²SCAN+rVV10 may spread too far. So the real crystal may have moments or a gap, as most other salts with such holes do in our calculations."]}, "run_times": {"this_property": ["Our DFT code, r²SCAN+rVV10 single point with density of states (12 atoms, 7×7×7 k-mesh, 13×13×13 k-mesh for the density of states): 77 s on 16 vCPUs (Intel Xeon)."]}}